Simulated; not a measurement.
{"formula": "Y10NiZn3", "space_group": "P6_3/mmc", "property": "orbital make-up of the electronic states", "method": {"name": "r²SCAN, with Löwdin's projections of the states", "program": "our DFT code", "known_error": "In our tests on 61 crystals, our DFT code and VASP agreed within 0.05 eV on a centre and 1 point on a share nine times in ten, but another choice of orbitals often changes a share by 10 to 60% of itself, and typically moves a centre by 0.1 eV, or by 0.3 for an early metal's d and 0.7 for a metal's p."}, "notes": ["Our DFT code projects the states on free atoms' orbitals, made orthogonal by Löwdin's method, and our own script averages over energy, so counts and shares are approximate.", "A shell's centre is the mean energy of the middle 80% of its filled states, over all its element's atoms, and its marks are the means around their 10% and 90% points. Its count includes its share of the bonds, so a formally empty shell has one too.", "In our tests against measurement (in arXiv:1505.05245 and arXiv:2007.11150), r²SCAN put the d states of Zn and Cd 1.6 to 3.2 eV too high.", "Energies are from the Fermi level, and states are counted down to −12 eV, or −17 for Y 4d and Zn 3d. A shell may have gaps between its marks, so its centre is a mean and needn't be a level. Weight in a distant band can pull a mark far out, and the centre too.", "Densities of states are of both spins, and are converged to about 5%, except beside narrow peaks and in dips. Those at the Fermi level are averaged over about 0.1 eV, so beside a steep edge they take in its tail.", "The rest of the states lies in shells that aren't named, such as most elements' outer s, or in no orbital, as between the atoms. Most metals' empty p shells aren't projected on, so their neighbours' counts and shares take in part of that weight.", "The d shell of Y is wide enough to take in part of the neighbours' states, so its weight in the filled states and at the Fermi level can be too high."], "values": {"filled_shells": {"Y 4d": {"electrons_per_atom": 2.2, "centre_eV": -1.23, "lower_mark_eV": -3.2, "upper_mark_eV": -0.3}, "Ni 3d": {"electrons_per_atom": 8.8, "centre_eV": -2.41, "lower_mark_eV": -2.6, "upper_mark_eV": -1.8}, "Zn 3d": {"electrons_per_atom": 9.9, "centre_eV": -6.98, "lower_mark_eV": -7.1, "upper_mark_eV": -6.9}}, "states_at_the_fermi_level_per_eV_per_atom": 0.6, "mean_states_per_eV_per_atom_in_ranges_from_the_fermi_level": {"−1.5 to 0 eV": 0.9, "−0.3 to 0 eV": 0.78, "0 to 0.3 eV": 0.88, "0 to 1.5 eV": 1.06}, "shares_at_the_fermi_level_percent": {"Y 4d": 73, "Ni 3d": 1, "the rest": 26}, "states_at_the_fermi_level_per_eV_per_atom_of_its_element": {"Y 4d": 0.61, "Ni 3d": 0.099, "Zn 3d": 0.01}}, "structure": {"cell": {"a": 9.557, "c": 9.448}, "sites": [["Y", "2a", 0, 0, 0], ["Y", "6h", 0.5444, 0.0888, 0.25], ["Y", "12k", 0.2079, 0.4158, 0.0645], ["Ni", "2c", "1/3", "2/3", 0.25], ["Zn", "6h", 0.8834, 0.7668, 0.25]], "relaxed_in": "r²SCAN", "starting_structure": "a guess, made by putting other elements into another crystal's structure, and relaxing or resizing it with learned potentials"}, "ground_state": {"method": "r²SCAN", "program": "our DFT code", "energy_above_hull_meV_per_atom": 14, "magnetic_order": "none"}, "notes_on_the_results": {"notes": ["Within 1.5 eV of the Fermi level the density of states, per eV and atom and averaged over about 0.1 eV, is highest (1.47) at −0.60 eV. It stays above half of that from −0.97 to −0.12 eV. Within 1.5 eV of the Fermi level it is lowest (0.55) at −1.35 eV."]}, "run_times": {"this_property": ["Our DFT code, r²SCAN single point with density of states (28 atoms, 100 k-points, 448-point k-mesh for the density of states): 49 s on 16 vCPUs (AMD EPYC)."]}}